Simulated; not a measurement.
{"formula": "Ca2Nb2O7", "space_group": "C2/m", "property": "dielectric response", "method": {"name": "r²SCAN perturbation theory, at 0 K", "program": "dft", "known_error": "In our tests against measurements, in r²SCAN, electronic permittivities under 5, in transition metals' compounds, were typically 10% off (4 crystals), and static ones under 20 were 4% off (85, mostly measured at room temperature)."}, "notes": ["The indices and the reflectance, at normal incidence, hold well below the gap and above the vibrations, and the polarisability is by Clausius and Mossotti's relation. A single permittivity is a mean over directions, and the single index and the reflectance follow from the mean electronic permittivity. The principal indices are listed lowest first, and the birefringence is their spread.", "Tensors have x along a and y in the plane of a and b, and a Born tensor is that of the atom at its site's listed position, with a row for each direction of the field. An element's sites are numbered in the structure's order.", "The listed frequencies are harmonic, at Γ and transverse, with each degenerate set given once. Stability away from Γ wasn't calculated.", "The remaining notes are on the crystal's structure and ground state.", "In a wide-gap oxide of Ti, V, Nb, Ta, Mo or W, the gap in r²SCAN is typically 0 to 15% below the measured edge of absorption, by our tests."], "values": {"static_permittivity": 11.0, "electronic_permittivity": 3.37, "ionic_permittivity": 7.66, "refractive_index": 1.84, "principal_refractive_indices": [1.8, 1.801, 1.902], "birefringence": 0.102, "reflectance_below_the_gap": 0.087, "electronic_polarisability_Å3_per_formula_unit": 18.5, "static_permittivity_tensor": [[17.8, 0, -1.58], [0, 7.23, 0], [-1.58, 0, 8.09]], "electronic_permittivity_tensor": [[3.62, 0, -0.03], [0, 3.24, 0], [-0.03, 0, 3.25]], "born_charges_e": [{"site": "Ca", "mean": 2.62, "tensor": [[2.36, 0, 0.01], [0, 2.68, 0], [-0.1, 0, 2.82]]}, {"site": "Nb", "mean": 4.94, "tensor": [[6.41, 0, -0.27], [0, 4.25, 0], [-0.08, 0, 4.16]]}, {"site": "O1", "mean": -2.68, "tensor": [[-6.08, 0, 1.61], [0, -0.74, 0], [1.51, 0, -1.22]]}, {"site": "O2", "mean": -2.18, "tensor": [[-2.65, 0, -0.9], [0, -1.13, 0], [-0.65, 0, -2.77]]}, {"site": "O3", "mean": -2.02, "tensor": [[-1.54, 0.05, 0.18], [0.11, -2.71, 1.3], [0.04, 1.34, -1.8]]}], "infrared_active_frequencies_cm-1": [157, 157, 162, 170, 260, 263, 271, 303, 337, 389, 458, 610, 692, 722, 879], "permittivity_that_each_adds": [0.02, 1.64, 0.34, 0.72, 1.03, 0.35, 0.39, 1.17, 0.08, 0.34, 0.02, 0.53, 0.49, 0.48, 0.06], "other_optical_frequencies_cm-1": [81, 168, 178, 213, 239, 288, 289, 302, 305, 349, 378, 448, 679, 769, 848], "highest_polar_longitudinal_frequency_cm-1": 929}, "measured": ["Measured on Ca2Nb2O7 (phase not stated): refractive index 2.17 (single crystal, greatest principal value).", "Measured on Ca2Nb2O7 (phase not stated): refractive index 1.97 (single crystal, least principal value).", "Measured on Ca2Nb2O7 (P21): refractive index 2.16 (single crystal, middle principal value).", "Measured on Ca2Nb2O7 (P21): static permittivity 45 (298 K, approximate, at 50 MHz).", "Measured on Ca2Nb2O7 (monoclinic, P21): static permittivity 45 (constant strain, 33 component)."], "structure": {"cell": {"a": 6.793, "b": 9.64, "c": 5.471, "beta": 101.02}, "sites": [["Ca", "4g", 0, 0.312, 0], ["Nb", "4i", 0.2532, 0, 0.3938], ["O", "2c", 0, 0, 0.5], ["O", "4i", 0.4321, 0, 0.7093], ["O", "8j", 0.2298, 0.1592, 0.2078]], "relaxed_in": "r²SCAN", "starting_structure": "a calculated one from the Alexandria database"}, "ground_state": {"method": "r²SCAN", "program": "dft", "energy_above_hull_meV_per_atom": 30, "magnetic_order": "none"}, "notes_on_the_results": {"notes": ["Of the 7.66 that the ions add to the mean permittivity, 1.64 comes from the vibration at 157 cm⁻¹ (kinetic energy 42% Nb, 36% Ca and 22% O), 1.17 from that at 303 cm⁻¹ (58% O and 34% Ca) and 1.03 from that at 260 cm⁻¹ (53% Ca, 36% O and 11% Nb). The polar vibrations' mean frequency, weighted by what each adds and taken over inverse squares, is 226 cm⁻¹.", "The lowest optical vibration's kinetic energy is 64% O and 35% Nb, and the highest one's 100% O.", "The structure's symmetry forbids piezoelectricity.", "The remaining notes are on the crystal's structure and ground state.", "The crystal lies 30 meV per atom above another structure of this formula, in space group Pna2_1."]}, "run_times": {"this_property": ["r²SCAN DFPT Γ-point phonons, permittivity and Born charges with their ground state (11 atoms, 60 k-points, further k-points of its own for the field's response): 14 s on 16 vCPUs (AMD EPYC)."]}}